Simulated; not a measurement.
{"material": "Nb₃Au on AlN(000-1)", "family": "contacts to nitride semiconductors", "design": {"semiconductor": "AlN", "face": "(000-1)", "contact": "Nb3Au"}, "name": "Nb₃Au on AlN(000-1)", "semiconductor": "AlN", "semiconductor_face": "(000-1)", "contact": "Nb3Au", "contact_structure": "relaxed from COD 1510254", "contact_space_group": "Pm-3n", "spin": "none, so any magnetic order is left out", "terminating_element": null, "segregated_element": null, "method": "Periodic cells of alternating semiconductor and contact, each with two interfaces and its own orientation of the contact, which takes the strain. The learned potential PET-MAD chose each cell's endings and arrangement. Our DFT code then relaxed all but the semiconductor's middle in r²SCAN (PAW, 480 eV). A barrier joins r²SCAN's Fermi level to the bulk's HSE06 band edges through the electrostatic potential in that middle, with spin–orbit coupling in the valence edge. It is the named face's, and the interface energy is the mean of that face's and the opposite one's. The interface energy is against the bulk semiconductor and the strained contact, whose strain energy is the learned potential's, at the chemical potentials given, which are in the middle of any range that is left free, and against the pure element for any added atoms. That with no reservoir has each cell at the potentials that favour it least, of those that the two crystals allow. A relaxation has settled once its forces are under 0.12 eV/Å and the next step promises under 0.03 eV, or once they are under 0.35 eV/Å and two steps have gained under 0.03 eV.", "check_against_measurements": {"summary": "This method failed its comparison with measurements on such contacts. Against published electron barriers of 13 contacts on GaN and AlN, it was 1.16 eV off (root mean square), though studies of n-type and p-type layers differ by more than that among themselves. Within one study, the difference between two contacts was 1.00 eV off, which is worse than the 0.42 eV of predicting none. AlGaN₂, BN, most compounds and interface energies are unchecked. That comparison came before the search was made to favour stoichiometric faces, and a rerun of most of its cases was still worse than predicting none. The calculated gaps of GaN and AlN are 3.15 and 5.61 eV, against a measured 3.43 (Liu et al., MRS Proceedings) and 6.02 (Physical Review B 82, 075208, 2010). So these values are this method's, and aren't known to be a real contact's.", "properties": {}}, "notes": ["with one cell, the barrier is that of the arrangement found, and another search could give a different one", "on this polar face the barrier is rough, as the potential's slope in the semiconductor's middle is followed in a straight line to the face", "every interface is clean and at 0 K; the search lets the outer 3 to 4 Å of each crystal mix, which for a reactive metal can take up most or all of the contact, as that may be only 11 Å thick", "the search is short and can miss the lowest arrangement, and the barriers have no image lowering or band bending", "the k-mesh is shifted to leave out the zone's centre, so states at a band's very edge aren't sampled; a negative barrier means that the Fermi level lies in the band, and its size is rough", "VASP supplied the band edges' small steps from the k-mesh to the true extrema, and the spin–orbit shift", "in choosing the cells, any more or less N than a stoichiometric face has was priced at whichever end of the semiconductor's range of chemical potentials favours it least", "the search could add or remove outer atoms, so the element that meets the contact needn't be the one that usually ends this face"], "electron_barrier_eV": 2.03, "hole_barrier_eV": 3.58, "hse06_band_gap_eV": 5.61, "interface_energy_J_per_m2": 2.1, "interface_energy_with_no_reservoir_J_per_m2": 2.14, "values_are": "means over the cells", "cells_without_a_result": 0, "barrier_standard_error_eV": 0.27, "barrier_standard_error_is": "from the 0.27 eV by which such a contact's cells usually scatter", "chemical_potentials_against_the_elements_eV": {"Al": -1.63, "N": -1.63, "Nb": -0.09, "Au": -0.26}, "cells": [{"contact_face": "(210)", "contact_strains_percent": [6.5, 3.1], "area_angstrom2": 66.8, "formula": "Al72Au13N72Nb35", "electron_barrier_eV": 2.03, "hole_barrier_eV": 3.58, "interface_energy_J_per_m2": 2.1, "rough_electron_barrier_at_the_opposite_face_eV": 2.69, "k_mesh": [6, 2, 1], "largest_force_eV_per_angstrom": 0.106, "relaxation_settled": true, "thickest_mixed_layer_angstrom": 0.0, "contact_atoms": 48, "contact_atoms_over_3.6_angstrom_from_the_semiconductors": 32, "structure_from_the_learned_potential": {"lattice_angstrom": [[4.659, 2.69, 0.0], [-6.212, 10.759, 0.0], [-0.583, -1.796, 36.083]], "species": ["Nb", "Nb", "Nb", "Nb", "Nb", "Au", "Nb", "Au", "Nb", "Nb", "Nb", "Nb", "Nb", "Au", "Au", "Au", "Al", "Al", "Al", "Al", "Al", "Al", "Al", "Al", "N", "N", "N", "N", "N", "N", "N", "N", "Al", "Al", "Al", "Al", "Al", "Al", "Al", "Al", "N", "N", "N", "N", "N", "N", "N", "N", "Al", "Al", "Al", "Al", "Al", "Al", "Al", "Al", "N", "N", "N", "N", "N", "N", "N", "N", "Al", "Al", "Al", "Al", "Al", "Al", "Al", "Al", "N", "N", "N", "N", "N", "N", "N", "N", "Al", "Al", "Al", "Al", "Al", "Al", "Al", "Al", "N", "N", "N", "N", "N", "N", "N", "N", "Al", "Al", "Al", "Al", "Al", "Al", "Al", "Al", "N", "N", "N", "N", "N", "N", "N", "N", "Al", "Al", "Al", "Al", "Al", "Al", "Al", "Al", "N", "N", "N", "N", "N", "N", "N", "N", "Al", "Al", "Al", "Al", "Al", "Al", "Al", "Al", "N", "N", "N", "N", "N", "N", "N", "N", "Al", "Al", "Al", "Al", "Al", "Al", "Al", "Al", "N", "N", "N", "N", "N", "N", "N", "N", "Nb", "Nb", "Nb", "Nb", "Nb", "Nb", "Au", "Au", "Nb", "Nb", "Nb", "Nb", "Au", "Nb", "Nb", "Au", "Nb", "Nb", "Nb", "Nb", "Au", "Nb", "Nb", "Au", "Nb", "Nb", "Nb", "Nb", "Au", "Nb", "Nb", "Au"], "cartesian_positions_angstrom": [[2.521, 5.203, -15.506], [-1.11, 8.773, -15.069], [-3.438, 7.494, -15.045], [-3.924, 10.901, -14.983], [-0.77, 5.505, -15.001], [0.841, 2.73, -15.048], [3.811, 2.919, -14.683], [1.26, 7.4, -13.928], [-1.352, 11.821, -13.124], [1.312, 4.782, -13.033], [-0.958, 3.483, -12.971], [-1.491, 6.68, -12.813], [1.652, 1.174, -12.732], [-2.935, 9.393, -12.727], [0.106, 9.449, -12.451], [3.495, 3.411, -12.121], [-0.048, 5.339, -10.421], [-3.063, 10.752, -10.351], [1.509, 8.066, -10.326], [1.543, 2.741, -10.28], [-1.558, 8.14, -10.286], [3.068, 5.333, -10.215], [-4.608, 8.061, -10.209], [-6.18, 10.741, -10.098], [-1.582, 6.299, -9.785], [-4.608, 11.673, -9.712], [1.498, 6.268, -9.737], [-0.04, 3.581, -9.675], [-1.518, 11.621, -9.67], [-3.095, 8.993, -9.637], [0.001, 8.958, -9.619], [3.098, 3.566, -9.545], [-1.556, 6.277, -7.796], [1.53, 6.275, -7.781], [1.579, 0.911, -7.742], [-0.018, 3.593, -7.75], [-1.54, 11.638, -7.723], [-3.097, 8.974, -7.725], [0.006, 8.957, -7.712], [3.097, 3.588, -7.667], [-0.014, 5.387, -7.2], [-6.188, 10.754, -7.19], [-3.092, 5.374, -7.199], [-1.553, 8.057, -7.184], [-3.098, 10.766, -7.168], [3.086, 5.394, -7.175], [-4.648, 8.066, -7.167], [1.532, 2.688, -7.162], [-4.652, 8.067, -5.254], [-3.103, 10.76, -5.253], [1.561, 8.065, -5.273], [-1.551, 8.06, -5.265], [3.099, 5.391, -5.262], [-0.006, 5.384, -5.276], [0.011, -0.002, -5.26], [1.543, 2.69, -5.252], [-1.549, 11.656, -4.688], [1.555, 0.896, -4.684], [0.003, 8.96, -4.696], [-3.1, 8.965, -4.689], [1.545, 6.276, -4.69], [-1.555, 6.273, -4.688], [3.108, 3.586, -4.701], [-0.005, 3.592, -4.688], [-1.553, 11.656, -2.781], [1.553, 0.897, -2.781], [0.0, 8.966, -2.781], [-3.106, 8.966, -2.781], [1.553, 6.276, -2.781], [-1.553, 6.276, -2.781], [3.106, 3.586, -2.781], [0.0, 3.586, -2.781], [-4.659, 8.069, -2.193], [-3.106, 10.759, -2.193], [1.553, 8.069, -2.193], [-1.553, 8.069, -2.193], [3.106, 5.38, -2.193], [0.0, 5.38, -2.193], [0.0, 0.0, -2.193], [1.553, 2.69, -2.193], [-4.659, 8.069, -0.294], [-3.106, 10.759, -0.294], [1.553, 8.069, -0.294], [-1.553, 8.069, -0.294], [3.106, 5.38, -0.294], [0.0, 5.38, -0.294], [0.0, 0.0, -0.294], [1.553, 2.69, -0.294], [-1.553, 11.656, 0.294], [1.553, 0.897, 0.294], [0.0, 8.966, 0.294], [-3.106, 8.966, 0.294], [1.553, 6.276, 0.294], [-1.553, 6.276, 0.294], [3.106, 3.586, 0.294], [0.0, 3.586, 0.294], [-1.553, 11.656, 2.193], [1.553, 0.897, 2.193], [0.0, 8.966, 2.193], [-3.106, 8.966, 2.193], [1.553, 6.276, 2.193], [-1.553, 6.276, 2.193], [3.106, 3.586, 2.193], [0.0, 3.586, 2.193], [-4.659, 8.069, 2.781], [-3.106, 10.759, 2.781], [1.553, 8.069, 2.781], [-1.553, 8.069, 2.781], [3.106, 5.38, 2.781], [0.0, 5.38, 2.781], [0.0, 0.0, 2.781], [1.553, 2.69, 2.781], [-4.656, 8.068, 4.67], [-3.104, 10.76, 4.665], [1.556, 8.068, 4.672], [-1.55, 8.066, 4.673], [3.104, 5.383, 4.672], [0.003, 5.382, 4.669], [-0.002, -0.001, 4.663], [1.55, 2.692, 4.668], [-1.551, 11.655, 5.279], [1.549, 0.894, 5.271], [0.002, 8.962, 5.287], [-3.103, 8.97, 5.281], [1.55, 6.278, 5.298], [-1.548, 6.269, 5.294], [3.105, 3.587, 5.278], [-0.003, 3.592, 5.285], [1.54, 0.893, 7.144], [3.104, 3.586, 7.155], [-1.548, 11.658, 7.157], [-3.104, 8.977, 7.16], [-0.008, 3.597, 7.166], [0.004, 8.959, 7.168], [-1.539, 6.26, 7.178], [1.55, 6.282, 7.187], [1.542, 2.683, 7.756], [-4.646, 8.064, 7.765], [-1.565, 8.055, 7.775], [-3.112, 10.785, 7.776], [3.103, 5.377, 7.783], [-1.559, 13.444, 7.785], [-3.099, 5.394, 7.816], [0.017, 5.374, 7.845], [1.531, 2.676, 9.604], [-4.622, 8.056, 9.622], [-1.591, 8.007, 9.629], [-3.124, 10.868, 9.644], [3.098, 5.361, 9.65], [4.628, 2.681, 9.663], [-3.114, 5.411, 9.698], [0.095, 5.358, 9.753], [3.059, 3.56, 10.241], [-3.113, 9.063, 10.267], [-0.082, 8.936, 10.275], [-1.481, 11.626, 10.297], [1.486, 0.905, 10.349], [1.612, 6.346, 10.345], [-0.01, 3.531, 10.351], [-1.474, 6.238, 10.393], [-1.657, 9.774, 11.859], [-4.715, 9.83, 12.0], [-1.607, 4.28, 12.039], [0.817, 2.331, 12.232], [-0.362, 7.278, 12.245], [3.154, 3.755, 12.339], [-3.338, 7.116, 12.449], [-2.904, 11.835, 13.296], [0.854, 5.313, 13.765], [-5.537, 10.993, 14.306], [-2.362, 5.446, 14.332], [-2.822, 9.032, 14.365], [-0.892, 2.89, 14.475], [-0.529, 10.371, 14.422], [1.971, 3.173, 14.952], [-0.454, 7.513, 15.323], [-2.916, 11.828, 16.073], [-3.107, 6.718, 16.508], [1.924, 6.091, 16.587], [-0.409, 4.764, 16.601], [-4.601, 9.398, 16.631], [0.051, 1.246, 16.625], [-1.683, 9.703, 17.169], [1.994, 3.289, 17.738], [-0.487, 7.591, 18.263], [-0.695, 2.563, 18.796], [-1.816, 12.585, 18.786], [-4.155, 11.263, 18.785], [-2.227, 5.207, 18.813], [-3.743, 7.807, 18.894], [0.728, 5.484, 19.328], [-1.758, 9.73, 20.016]]}, "structure_relaxed_in_r2scan": {"lattice_angstrom": [[4.659, 2.69, 0.0], [-6.212, 10.759, 0.0], [-0.565, -1.858, 36.198]], "species": ["Nb", "Nb", "Nb", "Nb", "Nb", "Au", "Nb", "Au", "Nb", "Nb", "Nb", "Nb", "Nb", "Au", "Au", "Au", "Al", "Al", "Al", "Al", "Al", "Al", "Al", "Al", "N", "N", "N", "N", "N", "N", "N", "N", "Al", "Al", "Al", "Al", "Al", "Al", "Al", "Al", "N", "N", "N", "N", "N", "N", "N", "N", "Al", "Al", "Al", "Al", "Al", "Al", "Al", "Al", "N", "N", "N", "N", "N", "N", "N", "N", "Al", "Al", "Al", "Al", "Al", "Al", "Al", "Al", "N", "N", "N", "N", "N", "N", "N", "N", "Al", "Al", "Al", "Al", "Al", "Al", "Al", "Al", "N", "N", "N", "N", "N", "N", "N", "N", "Al", "Al", "Al", "Al", "Al", "Al", "Al", "Al", "N", "N", "N", "N", "N", "N", "N", "N", "Al", "Al", "Al", "Al", "Al", "Al", "Al", "Al", "N", "N", "N", "N", "N", "N", "N", "N", "Al", "Al", "Al", "Al", "Al", "Al", "Al", "Al", "N", "N", "N", "N", "N", "N", "N", "N", "Al", "Al", "Al", "Al", "Al", "Al", "Al", "Al", "N", "N", "N", "N", "N", "N", "N", "N", "Nb", "Nb", "Nb", "Nb", "Nb", "Nb", "Au", "Au", "Nb", "Nb", "Nb", "Nb", "Au", "Nb", "Nb", "Au", "Nb", "Nb", "Nb", "Nb", "Au", "Nb", "Nb", "Au", "Nb", "Nb", "Nb", "Nb", "Au", "Nb", "Nb", "Au"], "cartesian_positions_angstrom": [[2.501, 5.222, -15.608], [-1.2, 8.791, -15.082], [-3.489, 7.513, -15.032], [-3.898, 10.858, -15.065], [-0.771, 5.47, -15.056], [0.865, 2.735, -15.166], [3.829, 3.015, -14.825], [1.24, 7.37, -13.954], [-1.347, 11.665, -13.379], [1.256, 4.664, -13.08], [-1.034, 3.343, -13.097], [-1.555, 6.726, -12.901], [1.564, 1.17, -12.863], [-3.083, 9.405, -12.714], [0.052, 9.363, -12.486], [3.486, 3.213, -12.243], [-0.021, 5.327, -10.414], [-3.08, 10.75, -10.367], [1.516, 8.067, -10.347], [1.544, 2.744, -10.307], [-1.553, 8.13, -10.29], [3.074, 5.34, -10.293], [-4.616, 8.068, -10.271], [-6.216, 10.744, -10.152], [-1.568, 6.286, -9.781], [-4.635, 11.667, -9.725], [1.514, 6.282, -9.72], [-0.03, 3.574, -9.657], [-1.528, 11.624, -9.674], [-3.099, 8.984, -9.634], [0.004, 8.966, -9.622], [3.087, 3.584, -9.557], [-1.552, 6.275, -7.82], [1.54, 6.278, -7.805], [1.567, 0.91, -7.78], [-0.014, 3.587, -7.768], [-1.544, 11.639, -7.762], [-3.101, 8.971, -7.748], [0.008, 8.962, -7.739], [3.094, 3.592, -7.701], [-0.009, 5.388, -7.191], [-6.195, 10.753, -7.182], [-3.091, 5.378, -7.187], [-1.551, 8.057, -7.178], [-3.105, 10.768, -7.169], [3.088, 5.394, -7.159], [-4.653, 8.068, -7.158], [1.536, 2.684, -7.154], [-4.656, 8.068, -5.264], [-3.105, 10.763, -5.269], [1.561, 8.067, -5.283], [-1.551, 8.061, -5.276], [3.099, 5.39, -5.268], [-0.004, 5.385, -5.286], [0.008, -0.002, -5.275], [1.543, 2.687, -5.263], [-1.551, 11.657, -4.678], [1.554, 0.895, -4.673], [0.003, 8.962, -4.684], [-3.101, 8.967, -4.681], [1.546, 6.278, -4.678], [-1.554, 6.274, -4.677], [3.107, 3.586, -4.687], [-0.003, 3.593, -4.677], [-1.553, 11.656, -2.781], [1.553, 0.897, -2.781], [0.0, 8.966, -2.781], [-3.106, 8.966, -2.781], [1.553, 6.276, -2.781], [-1.553, 6.276, -2.781], [3.106, 3.586, -2.781], [0.0, 3.586, -2.781], [-4.659, 8.069, -2.193], [-3.106, 10.759, -2.193], [1.553, 8.069, -2.193], [-1.553, 8.069, -2.193], [3.106, 5.38, -2.193], [0.0, 5.38, -2.193], [0.0, 0.0, -2.193], [1.553, 2.69, -2.193], [-4.659, 8.069, -0.294], [-3.106, 10.759, -0.294], [1.553, 8.069, -0.294], [-1.553, 8.069, -0.294], [3.106, 5.38, -0.294], [0.0, 5.38, -0.294], [0.0, 0.0, -0.294], [1.553, 2.69, -0.294], [-1.553, 11.656, 0.294], [1.553, 0.897, 0.294], [0.0, 8.966, 0.294], [-3.106, 8.966, 0.294], [1.553, 6.276, 0.294], [-1.553, 6.276, 0.294], [3.106, 3.586, 0.294], [0.0, 3.586, 0.294], [-1.553, 11.656, 2.193], [1.553, 0.897, 2.193], [0.0, 8.966, 2.193], [-3.106, 8.966, 2.193], [1.553, 6.276, 2.193], [-1.553, 6.276, 2.193], [3.106, 3.586, 2.193], [0.0, 3.586, 2.193], [-4.659, 8.069, 2.781], [-3.106, 10.759, 2.781], [1.553, 8.069, 2.781], [-1.553, 8.069, 2.781], [3.106, 5.38, 2.781], [0.0, 5.38, 2.781], [0.0, 0.0, 2.781], [1.553, 2.69, 2.781], [-4.654, 8.068, 4.681], [-3.103, 10.76, 4.672], [1.556, 8.069, 4.684], [-1.548, 8.068, 4.684], [3.103, 5.386, 4.683], [0.004, 5.384, 4.679], [-0.001, -0.0, 4.672], [1.551, 2.694, 4.676], [-1.55, 11.656, 5.264], [1.552, 0.897, 5.256], [0.005, 8.963, 5.28], [-3.1, 8.972, 5.268], [1.551, 6.281, 5.291], [-1.546, 6.271, 5.282], [3.106, 3.589, 5.263], [-0.0, 3.594, 5.274], [1.545, 0.895, 7.144], [3.106, 3.589, 7.156], [-1.546, 11.658, 7.158], [-3.102, 8.98, 7.164], [-0.004, 3.602, 7.171], [0.01, 8.961, 7.184], [-1.537, 6.26, 7.185], [1.554, 6.287, 7.203], [1.546, 2.684, 7.729], [-4.645, 8.072, 7.738], [-1.564, 8.058, 7.747], [-3.109, 10.788, 7.755], [3.111, 5.378, 7.753], [-1.555, 13.447, 7.746], [-3.092, 5.397, 7.798], [0.019, 5.376, 7.825], [1.537, 2.676, 9.599], [-4.622, 8.056, 9.624], [-1.584, 8.017, 9.626], [-3.121, 10.864, 9.652], [3.111, 5.361, 9.645], [4.63, 2.674, 9.643], [-3.102, 5.42, 9.72], [0.092, 5.362, 9.769], [3.074, 3.56, 10.191], [-3.115, 9.064, 10.229], [-0.073, 8.945, 10.2], [-1.484, 11.628, 10.25], [1.477, 0.899, 10.305], [1.624, 6.342, 10.292], [0.002, 3.528, 10.312], [-1.471, 6.255, 10.365], [-1.669, 9.726, 11.856], [-4.75, 9.823, 11.996], [-1.647, 4.196, 12.078], [0.738, 2.283, 12.19], [-0.46, 7.226, 12.283], [3.093, 3.694, 12.315], [-3.428, 7.07, 12.48], [-2.974, 11.81, 13.298], [0.766, 5.327, 13.748], [-5.602, 10.994, 14.308], [-2.395, 5.427, 14.348], [-2.861, 9.004, 14.373], [-0.953, 2.861, 14.476], [-0.616, 10.353, 14.441], [1.915, 3.187, 14.964], [-0.478, 7.481, 15.366], [-2.937, 11.794, 16.11], [-3.124, 6.715, 16.526], [1.889, 6.019, 16.629], [-0.454, 4.726, 16.641], [-4.622, 9.384, 16.624], [0.034, 1.22, 16.673], [-1.689, 9.665, 17.128], [1.948, 3.238, 17.756], [-0.562, 7.546, 18.292], [-0.765, 2.57, 18.781], [-1.871, 12.579, 18.789], [-4.162, 11.219, 18.81], [-2.32, 5.187, 18.869], [-3.79, 7.807, 18.885], [0.631, 5.49, 19.387], [-1.775, 9.715, 19.95]]}}], "run_times": ["structure search with the learned potential PET-MAD (192 atoms): 1,341 s on 16 vCPUs (AMD EPYC).", "r²SCAN relaxation in our DFT code (192 atoms): 530 s on 16 vCPUs (AMD EPYC).", "r²SCAN single point in our DFT code (192 atoms): 952 s on 16 vCPUs (AMD EPYC)."]}